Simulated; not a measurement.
{"formula": "Cs3Np2OCl10", "space_group": "C2/m", "property": "orbital make-up of the electronic states", "method": {"name": "r²SCAN+U (U = 1 eV on Np), with Löwdin's projections of the states", "program": "dft", "known_error": "We haven't tested it with a U on an f shell, and without a U another choice of orbitals often changes a share by 10 to 60% of itself, and typically moves a centre by 0.1 eV, or by 0.3 for an early metal's d and 0.7 for a metal's p."}, "notes": ["The DFT code projects the states on free atoms' orbitals, made orthogonal by Löwdin's method, and our own script averages over energy, so counts and shares are approximate.", "A shell's centre is the mean energy of the middle 80% of its filled states, over all its element's atoms, and its marks are the means around their 10% and 90% points. Its count includes its share of the bonds, so a formally empty shell has one too.", "What a shell has below the lowest energy that is counted, as in the 2s bands of N, O and F, is left out, so its count can be short.", "Energies are from the valence-band top, and states are counted down to −12 eV, or −17 for Cs 5p. A shell may have gaps between its marks, so its centre is a mean and needn't be a level. Weight in a distant band can pull a mark far out, and the centre too.", "The U lowers the filled states of the shell that it acts on and raises the empty ones, so these figures depend on its size.", "In reality the 5f states of Np are much changed by spin–orbit coupling and by correlation, which are left out, so their figures are only a rough guide.", "The shares of the highest filled and the lowest empty state are means over any states that are degenerate with them. Those within 0.3 eV can differ, since a flatter band nearby can outweigh that state.", "The rest of the states lies in shells that aren't named, such as most elements' outer s, or in no orbital, as between the atoms. Most metals' empty p shells aren't projected on, so their neighbours' counts and shares take in part of that weight.", "The empty d shell of Cs isn't projected on, so the other atoms' shares take in part of that weight.", "The d shell of Np is wide enough to take in part of the neighbours' states, so its weight in the filled states can be too high.", "These states are calculated without spin–orbit coupling, which would split Cs 5p.", "The remaining notes are on the crystal's structure and ground state.", "The ground state's moments on neptunium are the spins alone, without the orbital moments that spin–orbit coupling brings. The real moments on neptunium, and their order, may be quite different, or they may vanish.", "With spin–orbit coupling a gap in r²SCAN+U is usually too narrow, so it needn't be nearer the real one than the gap without.", "r²SCAN+U can choose the wrong magnetic order, or give one to a crystal that really has none."], "caution": "The crystal's structure or ground state is in some doubt; see the notes after the results.", "structure": {"cell": {"a": 18.543, "b": 10.965, "c": 10.966, "beta": 90.35}, "sites": [["Cs", "4g", 0, 0.2409, 0], ["Cs", "4h", 0, 0.2419, 0.5], ["Cs", "4i", 0.2498, 0, 0.7512], ["Np", "4i", 0.1408, 0, 0.2517], ["Np", "4i", 0.3638, 0, 0.2497], ["O", "4i", 0.2612, 0, 0.2531], ["Cl", "4i", 0.0001, 0, 0.7508], ["Cl", "4i", 0.136, 0, 0.4897], ["Cl", "4i", 0.1373, 0, 0.0135], ["Cl", "4i", 0.3679, 0, 0.487], ["Cl", "4i", 0.3714, 0, 0.0129], ["Cl", "4i", 0.4995, 0, 0.7486], ["Cl", "8j", 0.1317, 0.263, 0.7518], ["Cl", "8j", 0.1349, 0.2383, 0.2514]], "relaxed_in": "r²SCAN+U (U = 1 eV on Np)", "starting_structure": "a guess, made by putting other elements into another crystal's structure, and relaxing or resizing it with learned potentials"}, "values": {"filled_shells": {"Cs 5p": {"electrons_per_atom": 6.0, "centre_eV": -6.2, "lower_mark_eV": -6.3, "upper_mark_eV": -6.1}, "Np 6d": {"electrons_per_atom": 1.6, "centre_eV": -2.5, "lower_mark_eV": -3.7, "upper_mark_eV": -1.7}, "Np 5f": {"electrons_per_atom": 3.7, "centre_eV": -1.01, "lower_mark_eV": -2.3, "upper_mark_eV": 0.0}, "O 2p": {"electrons_per_atom": 4.4, "centre_eV": -3.21, "lower_mark_eV": -4.1, "upper_mark_eV": -1.5}, "Cl 3p": {"electrons_per_atom": 5.4, "centre_eV": -1.49, "lower_mark_eV": -2.5, "upper_mark_eV": -0.7}}, "shares_within_0.3_eV_of_the_valence_band_top_percent": {"Np 5f": 61, "Cl 3p": 36, "O 2p": 1, "the rest": 1}, "shares_within_0.3_eV_of_the_conduction_band_bottom_percent": {"Np 5f": 78, "Cl 3p": 12, "O 2p": 5, "Np 6d": 2, "the rest": 2}, "shares_of_the_highest_filled_state_percent": {"Np 5f": 59, "Cl 3p": 39, "O 2p": 1, "the rest": 1}, "shares_of_the_lowest_empty_state_percent": {"Np 5f": 77, "Cl 3p": 12, "O 2p": 6, "Np 6d": 2, "the rest": 3}, "other_spins_edge_below_the_valence_band_top_eV": 0.53, "other_spins_edge_above_the_conduction_band_bottom_eV": 0.75, "top_and_bottom_have_opposite_spins": false}, "ground_state": {"method": "r²SCAN+U", "program": "dft", "energy_above_hull_meV_per_atom": 13, "magnetic_order": "ferromagnetic", "kind_of_order_is_decided_in_this_method": false}, "notes_on_the_results": {"notes": ["The highest energy at which Cs 5p holds most of the states is −6.10 eV, and the next band begins 1.95 eV above that.", "The remaining notes are on the crystal's structure and ground state.", "The crystal's relaxation began in space group I4/mmm with 16 atoms in the primitive cell, and didn't keep that symmetry.", "The magnetic order is undecided, since an order that lay near or below parallel spins in rougher runs has no final run on this structure.", "The electrons with a U may settle in several states, and this is the lowest that a search found in this cell. An order of f orbitals can distort a crystal far more here than it really does.", "The ground state's band edges weren't searched for again with spin–orbit coupling, so its gap with that may be too wide."]}, "run_times": {"this_property": ["r²SCAN+U single point with density of states (32 atoms, 3×3×3 k-mesh, 180-point k-mesh for the density of states, spin-polarised): 7.4 min on 16 vCPUs (AMD EPYC)."]}}